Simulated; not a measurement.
{"formula": "BaSr2MnS4", "space_group": "Cmcm", "property": "band gap", "method": {"name": "HSE06, without phonons or spin–orbit coupling", "program": "dft", "known_error": "In our tests on eight chalcogenides of divalent manganese, HSE06 missed the measured gap by 0.3 eV on average, and was about 1 eV too narrow in the one oxide."}, "notes": ["Whether the gap is direct is judged in the zone of the magnetic cell, which is twice as large as the crystal's primitive cell and folds its bands.", "Excitations within a partly filled d shell can absorb light far below this gap.", "The remaining notes are on the crystal's structure and ground state.", "r²SCAN+rVV10 can choose the wrong magnetic order, or give one to a crystal that really has none."], "structure": {"cell": {"a": 4.191, "b": 14.064, "c": 14.505}, "sites": [["Ba", "4c", 0, 0.1114, 0.25], ["Sr", "8f", 0, 0.3685, 0.0507], ["Mn", "4c", 0, 0.8414, 0.25], ["S", "4a", 0, 0, 0], ["S", "4c", 0, 0.4329, 0.25], ["S", "8f", 0, 0.2675, 0.6258]], "relaxed_in": "r²SCAN+rVV10", "starting_structure": "a calculated one from the Alexandria database"}, "values": {"band_gap_eV": 2.95, "gap_type": "indirect, but nearly direct", "least_direct_gap_eV": 2.97}, "ground_state": {"method": "r²SCAN+rVV10", "program": "dft", "energy_above_hull_meV_per_atom": 41, "band_gap_eV": 2.1, "magnetic_order": "antiferromagnetic"}, "run_times": {"this_property": ["HSE06 single point with band energies (32 atoms, 10 k-points, bands at 6 k-points, spin-polarised): 74 s on 32 vCPUs (AMD EPYC)."]}}